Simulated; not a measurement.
{"formula": "La3CuSnSe7", "space_group": "P6_3", "property": "point defect", "of": {"defect": "interstitial H"}, "method": {"name": "HSE06 supercell at one k-point, with the atoms held where r²SCAN+rVV10 left them after a search in PBEsol, and corrected for its size", "program": "VASP 6.6.1, with our DFT code for the band gap and the permittivities, and pydefect 0.10.1 for the correction", "known_error": "Hydrogen's levels were 0.09 eV from measured ones on average in eight semiconductors."}, "notes": ["Charges from +1 to −1 were calculated, in a supercell of 48 atoms whose images lie 10.7 Å apart. There, at one mean-value k-point, away from Γ, VASP relaxed twelve defect structures with PBEsol, and then, with r²SCAN+rVV10, the best at each charge that the defect held. A relaxation stops, often at its first step in the second functional, once it is predicted to gain under 4 meV more in the first or 8 meV in the second, and that gain is counted. One that runs out of steps may have up to 50 meV left. The size correction (after Kumagai and Oba) uses a static permittivity of 15.6 to 19.4 by axis.", "Only its likeliest places were calculated, so a lower one may have been missed. Only the nearest neighbours are listed, so longer bonds may be left out.", "The remaining notes are on the crystal's structure and ground state.", "r²SCAN+rVV10 puts Cu's and Ag's filled d levels too high, so such a compound's gap is typically 0.6 to 1.1 eV too narrow, and can close."], "caution": "Some of these results are doubtful; see the notes after them.", "values": {"host_band_gap_eV": 2.18, "stable_charges": null, "transition_levels": [{"charges": "+1/-1", "above_valence_band_eV": null, "below_conduction_band_eV": null}]}, "structure": {"cell": {"a": 10.719, "c": 6.313}, "sites": [["La", "6c", 0.1372, 0.3561, 0], ["Cu", "2a", 0, 0, 0.4624], ["Sn", "2b", "1/3", "2/3", 0.5805], ["Se", "2b", "1/3", "2/3", 0.1865], ["Se", "6c", 0.0858, 0.5702, 0.7452], ["Se", "6c", 0.099, 0.2532, 0.475]], "relaxed_in": "r²SCAN+rVV10", "starting_structure": "a calculated one from the Materials Project"}, "ground_state": {"method": "r²SCAN+rVV10", "program": "our DFT code", "energy_above_hull_meV_per_atom": 0, "magnetic_order": "none"}, "notes_on_the_results": {"notes": ["VASP then ran HSE06 on two of the defect's structures and on the perfect cell, with the atoms held. Those are the states that were stable in r²SCAN or might become so, and the hybrid hasn't tested any other charge. The valence-band top is the perfect cell's highest level, moved by r²SCAN's step from its k-point to the true top, and the gap of 2.2 eV is HSE06's by our DFT code. These values leave out spin–orbit coupling, which narrows the ground state's gap by 0.08 eV.", "As the Fermi level rises through the gap, the defect's charge seems to go from +1 to −1. (+1/−1) isn't settled: at a charge of 0, its electron might trap itself in so polar a crystal, and no distortion that would trap it was calculated. Whatever that state's energy, the charges +1 and −1 cross 1.16 eV above the valence-band top and 1.02 eV below the conduction-band bottom, so the donor level is at least that deep. The charge of −1 may not be stable at all, since the state at a charge of 0 may lie lower.", "Counting from the valence-band top, the study from r²SCAN+rVV10's energies, in the same gap, has (+1/−1) unsettled at 1.09 eV.", "At a charge of +1, it has 1 Se at 1.56 Å. At a charge of −1, it has 2 La at 2.18 to 2.21 Å and 1 Se at 2.65 Å."]}, "run_times": {"this_property": ["Our DFT code, r²SCAN single point, 2 runs (24 atoms): 25 s (36 k-points) and 38 s (96 k-points) on 4 vCPUs (Intel Xeon 6975P-C).", "Our DFT code, r²SCAN single point with band energies, 3 runs (24 atoms): from 46 s (45 k-points, bands at 4 k-points) to 82 s (36 k-points, bands at 38 k-points) on 4 vCPUs (AMD EPYC), summing to 3.1 min.", "Our DFT code, HSE06 single point with band energies (24 atoms, 36 k-points, bands at 3 k-points): 8.8 min on 32 vCPUs (AMD EPYC).", "Our DFT code, r²SCAN DFPT Γ-point phonons, permittivity and Born charges with their ground state (24 atoms, 45 k-points, further k-points of its own for the field's response): 54 min on 4 vCPUs (AMD EPYC 7R43).", "pydefect, finite-size charge corrections, 21 runs: 2 to 3 s each on 4 vCPUs (AMD EPYC), summing to 55 s.", "Its runs, timed or not, include those on the perfect crystal, and the semilocal search for the defect's structures."]}}